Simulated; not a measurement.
{"film": "amorphous InGaZnO₄ of low density (5.53 g/cm³)", "defect": "one added H", "method": "Plane-wave PAW DFT in VASP 6.6.1, with the potentials In_d, Ga_d_GW, Zn, O and H, at 450 eV, in a periodic amorphous cell of about 72 metal atoms, made self-consistent at the one k-point (¼, ¼, ¼). Each run begins with a rough one in PBEsol, which in a charged cell gives a BRMIX warning, as it starts from neutral atoms. Every run is a single point at a structure that r²SCAN relaxed in our DFT code, in a cell that a learned potential had quenched. A defect's structure is a minimum from a search about one site. It needn't be the lowest there, nor its charge the stable one. The cell has one defect for about 100 O, and a uniform background cancels any charge. Its O are matched to the perfect film's by the least movement, which also names any vacant site, and a distance from the defect is from the nearest of that site and its H. r²SCAN and LAK are meta-GGAs, and HSE06 is a screened hybrid. A quadrupole coupling, as NMR sees it, is C_Q = eQV_zz/h, where V_zz is the largest principal value in size of the electric field gradient at the nucleus, with the atoms at rest and no spin. η is that tensor's asymmetry, from 0 to 1, and near 1 the sign of C_Q means little. Q is 2.85783 for ²H, −25.58 for ¹⁷O, 772 for ¹¹⁵In, 107 for ⁷¹Ga and 122 for ⁶⁷Zn, in mb (Pyykkö, Mol. Phys. 116, 1328, 2018), the last good to 8%. The cores are frozen, so their polarisation is left out. The atoms described are any H, any hydroxyl's O, the nearest metal to any H on metal and, where electrons are trapped, the nearby metal or pair of metals whose spheres gain most s electrons in r²SCAN. Beside an H, those must also match the metals that hold the electrons in our DFT code. If that leaves no O or no metal, the most changed one is added, which is that within 4 Å whose 1s level the defect moves most, up or down. In, Ga and Zn count as bonded to O within 2.65, 2.35 and 2.5 Å, and to H within 2.45, 2.2 and 2.25, and H to O within 1.3.", "film's_making": "The film is modelled by 8 cubic, periodic and stoichiometric cells of 168 atoms, with no surface and no hydrogen of their own. A learned potential cooled each from a melt, at 10 K/ps from 1,900 to 700 K, in a swollen box that it then released, which left it less dense, with wider voids. r²SCAN relaxed the cells to zero pressure, though a cube keeps a shear stress of about 1 GPa, and aged them: it put a vacancy (neutral, and +2) or a proton at each O, or a hydride beside each metal atom, relaxed, undid that and relaxed again, and kept any form that was over 0.04 eV lower with no O–O or metal–metal bond. A wider search can still find lower ones. A sputtered or ALD film isn't made so, and its structure may differ.", "known_errors": "Against PySCF's r²SCAN with all electrons in 11 small molecules, the gradients at In, Ga and Zn were on average 10 to 12% too small with the usual potentials, and 2 to 4% with semicore ones, which free the next s and p shells. With either they were about 4% too small at O, and 3% too large at H. In four cells of amorphous InGaZnO₄, semicore potentials raised In's by 10%, Ga's by 9% and Zn's by 4%. No value here is corrected for that. In five defects' cells with the usual potentials, a cutoff of 600 eV or four k-points moved an element's in r²SCAN by under 1% on average. No larger cell was tried, and no second code has repeated a film.", "lab_check": "Against seven measured couplings of Zn, Ga and O in crystalline oxides and hydroxides, r²SCAN's median miss was 20%, which misses our bar of 15%, LAK's 20% and HSE06's 18%. r²SCAN's were 20 to 26% too small at three Ga, 43% at the one Zn, and up to 17% too large at three O. With semicore potentials, which we tried afterwards, its median miss was 18%. We found none at In or H, or in a film.", "series": "Quadrupole couplings: added H atoms in amorphous InGaZnO₄ of low density (5.53 g/cm³)", "cell": {"name": "cell 2, site 166", "atoms_with_no_defect": "In24 Ga24 Zn24 O96", "side_Å": 12.94, "film's_density_g/cm³": 5.53}, "charge": "−1", "hydrogen_is": "H on metal", "atoms_within_4_Å_of_the_defect_or_described_below,_by_their_numbers_in_this_cell,_xyz_in_Å": "H 168: 0.00 0.00 0.00; Ga 46: 1.37 -0.25 0.82; Zn 61: -0.73 1.60 0.99; O 86: 1.17 1.80 1.17; O 73: 1.44 -1.98 -0.23; O 91: -1.94 -1.53 -0.60; Ga 38: -0.25 -2.40 -1.04; O 143: -1.98 1.64 -0.56; O 101: 1.21 -0.47 2.65; O 149: -1.99 0.51 2.17; O 104: 0.33 -1.46 -2.65; Zn 51: -2.66 -1.04 1.18; In 2: -2.66 0.10 -1.78; O 117: 3.21 -0.22 0.40; In 13: 1.10 0.40 -3.27; Zn 52: 3.00 -1.32 -1.22; O 166: -1.27 0.90 -3.16; In 0: -1.02 2.85 -2.07; O 127: -0.34 -3.64 0.57; Zn 70: 1.71 1.41 3.05; Ga 31: 1.65 3.39 0.20; O 158: 0.04 3.89 -0.53; O 133: 2.87 2.53 -0.92", "about_this_form": ["This form came from a search for H on metal, which usually isn't the lowest at this charge: in r²SCAN a hydroxyl beside a metal–metal bond is often lower."], "nuclei": [{"nucleus": "²H of atom 168", "is": "an H on metal", "neighbours_(and_how_many_O_each_metal_has)": "Ga at 1.62 Å (4 O), Zn at 2.02 Å (4 O); nearest O at 2.44 and 2.46 Å", "C_Q_MHz": {"r²SCAN": 0.054, "LAK": 0.057, "HSE06": 0.054}, "η": {"r²SCAN": 0.45, "LAK": 0.46, "HSE06": 0.46}}, {"nucleus": "¹⁷O of atom 86", "is": "the most changed O within 4 Å", "neighbours_(and_how_many_O_each_metal_has)": "Zn at 1.91 Å (4 O), Ga at 1.92 Å (5 O), Zn at 2.00 Å (4 O), Ga at 2.09 Å (4 O)", "from_the_defect_Å": 2.44, "in_the_perfect_film": "Ga at 1.87 Å (4 O), Zn at 1.88 Å (4 O), Ga at 2.07 Å (5 O), Zn at 2.20 Å (4 O)", "moved_from_there_Å": 0.37, "in_the_perfect_film_in_r²SCAN": {"C_Q_MHz": 2.84, "η": 0.97}, "C_Q_MHz": {"r²SCAN": 2.6, "LAK": 2.45, "HSE06": 2.66}, "η": {"r²SCAN": 0.2, "LAK": 0.19, "HSE06": 0.24}}, {"nucleus": "⁷¹Ga of atom 46", "is": "the nearest metal to an H on metal", "neighbours": "O at 1.84, 1.89, 2.03 and 2.09 Å; H at 1.62 Å; nearest metal Zn at 2.80 Å", "from_the_defect_Å": 1.62, "in_the_perfect_film": "O at 1.80, 1.84, 1.87 and 1.88 Å; nearest metal Zn at 2.68 Å", "moved_from_there_Å": 0.31, "in_the_perfect_film_in_r²SCAN": {"C_Q_MHz": -20.2, "η": 0.85}, "C_Q_MHz": {"r²SCAN": 21.9, "LAK": 22.1, "HSE06": 22.8}, "η": {"r²SCAN": 0.88, "LAK": 0.87, "HSE06": 0.86}}], "other_atoms_within_4_Å": {"columns": "the atom (and its neighbours), its distance from the defect in Å, C_Q in MHz in the perfect film in r²SCAN, the same here in r²SCAN, LAK and HSE06, and η here in r²SCAN", "rows": ["Zn 61 (4 O and 1 H, was 4 O) 2.02 -25.4 -22.9 -23.3 -23.8 0.21", "O 73 (InGa2Zn) 2.46 2.90 -1.83 -1.73 -1.88 0.59", "O 91 (In2GaZn) 2.55 -1.98 -2.04 -1.94 -2.12 0.69", "Ga 38 (5 O) 2.62 15.7 19.7 19.8 20.3 0.36", "O 143 (In3Zn) 2.64 2.55 2.58 2.40 2.75 0.36", "O 101 (Ga2Zn) 2.95 -4.08 4.33 4.05 4.49 0.95", "O 149 (InGaZn2) 2.99 3.58 3.34 3.15 3.42 0.94", "O 104 (InGaZn) 3.05 5.35 5.49 5.12 5.71 0.35", "Zn 51 (4 O) 3.09 17.5 18.8 19.1 19.0 0.65", "In 2 (5 O) 3.20 -209 -214 -212 -226 0.48", "O 117 (InGaZn2) 3.24 1.95 1.84 1.73 1.96 0.66", "In 13 (5 O) 3.47 -205 -210 -208 -225 0.33", "Zn 52 (4 O) 3.50 22.5 26.5 26.9 26.8 0.63", "O 166 (In3Ga) 3.52 2.83 2.79 2.59 2.94 0.67", "In 0 (6 O) 3.66 -188 -170 -168 -179 0.58", "O 127 (In2Ga2) 3.70 4.69 4.15 3.87 4.37 0.36", "Zn 70 (4 O) 3.77 28.6 14.0 14.2 14.3 0.52", "Ga 31 (5 O) 3.78 21.2 9.4 9.7 9.9 0.70", "O 158 (InGaZn) 3.92 4.85 4.90 4.63 5.07 0.31", "O 133 (In2Ga) 3.93 5.19 4.90 4.58 5.13 0.20"]}, "run_times": ["r²SCAN ground state, with core levels and field gradients, in VASP, 2 runs (168 to 169 atoms): 904 to 1,280 s each on 16 vCPUs (AMD EPYC, Intel Xeon).", "LAK ground state, with core levels and field gradients, in VASP (169 atoms): 636 s on 16 vCPUs (Intel Xeon).", "HSE06 ground state, with core levels and field gradients, in VASP (169 atoms): 4,211 s on 16 vCPUs (AMD EPYC)."]}